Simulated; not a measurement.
{"formula": "Tb3Ga5", "space_group": "Pnma", "property": "orbital make-up of the electronic states", "method": {"name": "r²SCAN, with Löwdin's projections of the states", "program": "our DFT code", "known_error": "In our tests on 61 crystals, our DFT code and VASP agreed within 0.05 eV on a centre and 1 point on a share nine times in ten, but another choice of orbitals often changes a share by 10 to 60% of itself, and typically moves a centre by 0.1 eV, or by 0.3 for an early metal's d and 0.7 for a metal's p."}, "notes": ["Our DFT code projects the states on free atoms' orbitals, made orthogonal by Löwdin's method, and our own script averages over energy, so counts and shares are approximate.", "A shell's centre is the mean energy of the middle 80% of its filled states, over all its element's atoms, and its marks are the means around their 10% and 90% points. Its count includes its share of the bonds, so a formally empty shell has one too.", "Energies are from the Fermi level, and states are counted down to −17 eV. A shell may have gaps between its marks, so its centre is a mean and needn't be a level. Weight in a distant band can pull a mark far out, and the centre too.", "Densities of states are of both spins, and are converged to about 5%, except beside narrow peaks and in dips. Those at the Fermi level are averaged over about 0.1 eV, so beside a steep edge they take in its tail.", "The rest of the states lies in shells that aren't named, such as most elements' outer s, or in no orbital, as between the atoms. Most metals' empty p shells aren't projected on, so their neighbours' counts and shares take in part of that weight.", "The d shell of Tb is wide enough to take in part of the neighbours' states, so its weight in the filled states and at the Fermi level can be too high.", "The remaining notes are on the crystal's structure and ground state.", "Tb is calculated as trivalent, with its 4f electrons held in the core, so their moment and levels are left out. Its PAW file is pslibrary's, regenerated with an added f projector that was set by agreement with VASP."], "structure": {"cell": {"a": 11.439, "b": 9.634, "c": 6.13}, "sites": [["Tb", "4c", 0.0779, 0.25, 0.1506], ["Tb", "8d", 0.1488, 0.5115, 0.6109], ["Ga", "4c", 0.0044, 0.25, 0.6312], ["Ga", "4c", 0.253, 0.25, 0.8192], ["Ga", "4c", 0.3034, 0.25, 0.4062], ["Ga", "8d", 0.0891, 0.5548, 0.1279]], "relaxed_in": "r²SCAN", "starting_structure": "a calculated one from the Materials Project"}, "values": {"filled_shells": {"Tb 5d": {"electrons_per_atom": 2.2, "centre_eV": -1.95, "lower_mark_eV": -6.0, "upper_mark_eV": -0.3}, "Ga 4s": {"electrons_per_atom": 1.1, "centre_eV": -6.14, "lower_mark_eV": -9.3, "upper_mark_eV": -2.7}, "Ga 4p": {"electrons_per_atom": 2.1, "centre_eV": -2.56, "lower_mark_eV": -7.2, "upper_mark_eV": -0.6}}, "states_at_the_fermi_level_per_eV_per_atom": 0.46, "mean_states_per_eV_per_atom_in_ranges_from_the_fermi_level": {"−1.5 to 0 eV": 0.63, "−0.3 to 0 eV": 0.53, "0 to 0.3 eV": 0.37, "0 to 1.5 eV": 0.36}, "shares_at_the_fermi_level_percent": {"Tb 5d": 53, "Ga 4p": 41, "Ga 4s": 3, "the rest": 3}, "states_at_the_fermi_level_per_eV_per_atom_of_its_element": {"Tb 5d": 0.64, "Ga 4s": 0.022, "Ga 4p": 0.3}}, "ground_state": {"method": "r²SCAN", "program": "our DFT code", "energy_above_hull_meV_per_atom": 25, "magnetic_order_without_4f_moments": "none"}, "notes_on_the_results": {"notes": ["Within 1.5 eV of the Fermi level the density of states, per eV and atom and averaged over about 0.1 eV, is highest (0.96) at −1.00 eV. It stays above half of that from −2.08 to −0.03 eV, which reaches beyond those 1.5 eV. Within 1.5 eV of the Fermi level it is lowest (0.27) at +1.40 eV.", "The remaining notes are on the crystal's structure and ground state.", "An estimate puts this formula's other structure higher. It rests on a stored DFT result in VASP's r²SCAN, shifted by a fit to the scale of our DFT code's r²SCAN. Only the shift depends on a structure that a learned potential relaxed."]}, "run_times": {"this_property": ["Our DFT code, r²SCAN single point with density of states (32 atoms, 72 k-points, 462-point k-mesh for the density of states): 3.6 min on 16 vCPUs (AMD EPYC)."]}}